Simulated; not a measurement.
{"formula": "KIn2AcI6", "space_group": "R3", "property": "Bader charges", "method": {"name": "r²SCAN+rVV10, with Bader's analysis of the density", "program": "our DFT code", "known_error": "In our tests on over 100 crystals, our DFT code's and VASP's mean charges of an element differed by 0.01 e in the median, and by about 0.3 e at most, in perchlorates, where our DFT code's match a calculation with all the electrons."}, "notes": ["A Bader charge is not an oxidation state: in a salt it's usually smaller, and in an alloy it also counts how the atoms share the space.", "Our own script averages the atoms' charges, and gives any maximum of the density on a bond between two like atoms of a non-metal or metalloid to those atoms.", "The values leave out spin–orbit coupling.", "The remaining notes are on the crystal's structure and ground state.", "The gap of a halide in r²SCAN+rVV10 is typically 25 to 35% too narrow, by our tests.", "With spin–orbit coupling a gap in r²SCAN+rVV10 is usually too narrow, so it needn't be nearer the real one than the gap without."], "structure": {"cell": {"a": 8.76, "c": 21.598}, "sites": [["K", "3a", 0, 0, 0], ["In", "3a", 0, 0, 0.2075], ["In", "3a", 0, 0, 0.7214], ["Ac", "3a", 0, 0, 0.5152], ["I", "9b", 0.0093, 0.3833, 0.7729], ["I", "9b", 0.0533, 0.6797, 0.2797]], "relaxed_in": "r²SCAN+rVV10", "starting_structure": "a calculated one from the Alexandria database"}, "values": {"mean_charges_e": {"K": 0.84, "In": 0.65, "Ac": 2.05, "I": -0.7}, "mean_basin_volumes_Å3": {"K": 22.8, "In": 33.5, "Ac": 27.4, "I": 56.0}}, "ground_state": {"method": "r²SCAN+rVV10", "program": "our DFT code", "energy_above_hull_meV_per_atom": 83, "magnetic_order": "none"}, "notes_on_the_results": {"notes": ["The basins leave out 5% of the cell, where the density is under 0.001 electrons per bohr³."]}, "run_times": {"this_property": ["Our DFT code, r²SCAN+rVV10 single point with Bader charges (10 atoms, 98 k-points): 2.0 min on 4 vCPUs (Intel Xeon)."]}}